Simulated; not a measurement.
{"formula": "LiSr4B3N6", "space_group": "Im-3m", "property": "spin–orbit splittings at the band edges", "method": {"name": "r²SCAN with spin–orbit coupling", "program": "dft", "known_error": "In our tests on 11 semiconductors with no atom heavier than tellurium, r²SCAN's split-off energies were typically 5% under the measured ones (in Carrier and Wei, arXiv:cond-mat/0403409), while its gaps are usually too narrow, and its spin splittings have had only one test against measurement (Sakano et al., arXiv:1205.3005)."}, "notes": ["The bands, and so the gap, were made self-consistent with spin–orbit coupling, with no atom moved.", "The crystal has an inversion, which with time reversal keeps every level twofold, so no band's spins are split.", "The remaining notes are on the crystal's structure and ground state.", "The gap in r²SCAN is typically 20 to 30% too narrow, by our tests."], "values": {"r²SCAN_gap_without_the_coupling_eV": 2.59, "r²SCAN_gap_with_the_coupling_eV": 2.58, "valence_top_at": "H", "conduction_bottom_at": "Γ", "valence_split_off_energy_eV": 0.03, "valence_spin_splitting_meV": 0, "valence_spin_splitting_coefficient_α_eV_Å": 0, "conduction_spin_splitting_meV": 0, "conduction_spin_splitting_coefficient_α_eV_Å": 0}, "structure": {"cell": {"a": 7.445}, "sites": [["Li", "2a", 0, 0, 0], ["Sr", "8c", 0.25, 0.25, 0.25], ["B", "6b", 0, 0.5, 0.5], ["N", "12e", 0.3198, 0, 0]], "relaxed_in": "r²SCAN", "starting_structure": "a measured one from the Crystallography Open Database"}, "ground_state": {"method": "r²SCAN", "program": "dft", "energy_above_hull_meV_per_atom": 0, "magnetic_order": "none"}, "notes_on_the_results": {"notes": ["Without the coupling, the valence edge at H is a threefold level. With it, the edge there is fourfold, counting spins, and a twofold level lies 30 meV lower, which is the split-off energy.", "Without the coupling, the conduction edge isn't a threefold level that lies clear of the other bands, so it gets no split-off energy."]}, "run_times": {"this_property": ["r²SCAN+SOC single point with band energies (14 atoms, 4×4×4 k-mesh, with a search for the band edges over many further k-points): 7 s on 16 vCPUs (AMD EPYC)."]}}